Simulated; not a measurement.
{"formula": "Ba2CaSbO6", "space_group": "R-3", "property": "magnetic moments under pressure", "method": {"name": "r²SCAN, from cells of slightly less and more volume with the shape and atoms relaxed, at 0 K", "program": "dft", "known_error": "In our tests of r²SCAN on three strongly magnetic metals, the net moment's fall with pressure was within 12% of the measured one in two of them, but three times too small in YFe₂, and in 29 crystals whose d ln m/d ln V was 1 or more, another meta-GGA found no magnetic order in half, and typically differed by a factor of two in the rest."}, "notes": ["The values leave out spin–orbit coupling.", "The remaining notes are on the crystal's structure and ground state.", "r²SCAN can give a metal moments that are too large, or that the real one lacks, and can choose the wrong order."], "caution": "The crystal's structure or ground state is in some doubt; see the notes after the results.", "values": {"log_moment_slope_with_log_volume": 0.27, "hydrostatic_bulk_modulus_GPa": 112}, "structure": {"cell": {"a": 6.007, "c": 14.691}, "sites": [["Ba", "6c", 0, 0, 0.25], ["Ca", "3a", 0, 0, 0], ["Sb", "3b", 0, 0, 0.5], ["O", "18f", 0.0231, 0.4976, 0.2443]], "relaxed_in": "r²SCAN", "starting_structure": "a calculated one from the Open Quantum Materials Database"}, "ground_state": {"method": "r²SCAN", "program": "dft", "energy_above_hull_meV_per_atom": 31, "magnetic_order": "ferromagnetic"}, "notes_on_the_results": {"notes": ["With 2% less and more volume (steps of 0.02 in ln V), and the shape and atoms relaxed, in the same magnetic order, the pressure changes by +2.35 and −2.13 GPa, which is a bulk modulus of 112 GPa. Each 1% of volume changes a by 0.32% and c by 0.37%.", "The integral of the spin density's size, which is 0.12 μB per atom, changes by −0.50% when squeezed and by +0.60% when stretched, so d ln m/d ln V is 0.27. The net moment doesn't change.", "The remaining notes are on the crystal's structure and ground state.", "The crystal's carriers and moments are those of holes in its anions' p bands. A functional without exact exchange spreads such holes too far, and so can a hybrid on the same symmetric structure. A real crystal would probably trap them, on single anions or in bonds between two, and not be a magnetic metal."]}, "run_times": {"this_property": ["r²SCAN relaxation in a fixed cell, 5 runs (10 atoms, 8×8×8 k-mesh, spin-polarised): from 11 s (1 step) to 35 s (8 steps) on 16 vCPUs, summing to 1.9 min."]}}